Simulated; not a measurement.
{"material": "amorphous InGaZnO₄", "defect": "interstitial Cl", "method": "These results are calculated by density functional theory, in the hybrid HSE06 unless a key names another functional. The film is modelled by 6 periodic cells, with no surface, which were chosen from 8 for a low energy and a wide gap. First the learned potential PET-MAD-S 1.6 quenched them from the melt at about 60 K/ps, with springs to keep hot anions from pairing. r²SCAN then aged each by keeping whichever of over 100 local disturbances lowered it, and r²SCAN+rVV10 relaxed it to zero stress. Plain r²SCAN then relaxed its atoms once more. Each site is a random hollow of a cell. The film only relaxes about the defect, and isn't melted or annealed with it, so an impurity that was there during growth may be bonded otherwise. The search can move the defect by a bond or more, and to another place at each charge. Our plane-wave PAW DFT code relaxed each charge at fixed volume and spin, first in r²SCAN (500 eV) from distorted starts and from the neighbouring charges' structures, and then in HSE06 (450 eV) from the best of those, at the k-point (¼, ¼, ¼), with Γ too for the band edges. Spin–orbit coupling and zero-point motion are left out. Charged cells have Kumagai and Oba's correction, and vertical levels that of Gake et al., both in our own code, with the film's dielectric constants from perturbation theory in r²SCAN, at Γ in one to three of its cells.", "known_error": "In our tests, mostly on vacancies, H and main-group guests in oxides and nitrides, a site's thermodynamic level in HSE06 moved by 0.05 eV in VASP at the same structures (root mean square), by 0.2 in a cell four times as large, and by 0.2 with 60% more starts, which moved a mean of six sites by 0.1. Most hardly moved, and a few by 1 eV or more. Those starts moved HSE06's vertical levels by 0.4 eV, and formation energies in both HSE06 and r²SCAN by 0.2, apart from two sites in Si₃N₄. Where we compared them, HSE06's gaps of such cells lay from about 1.5 eV under measured ones (SiO₂ and AlN) to about 1 over (Nb₂O₅), so whether a level near an edge is in a real film's gap isn't settled.", "check_against_measurements": "In HSE06, eleven vertical levels in amorphous oxides were 0.9 eV from measured absorption, photoemission and detrapping energies (root mean square), which misses our bar of 0.6, though an absorption also has the attraction that these leave out. The error in a change was 1.2 eV, against 2.1 for predicting none. HSE06's thermodynamic levels in two silicate glasses failed against redox potentials in melts: under 80% of pairs were in order, and changes were worse than predicting none. A melt compensates each charge and these cells don't, and the errors follow the defect's charge, by about 1 eV for each unit.", "definitions": "A level is the Fermi level at which two relaxed charges are equal in energy, whatever barrier lies between them. A vertical level keeps the atoms of its first charge, and has no attraction between electron and hole. Each method's edges are its own highest filled and lowest empty levels of the same cell with nothing added. They can be tail states, and they and the film's own traps can lie on the miscoordinated atoms that a fast quench leaves. U is the level at which a charge gains an electron less that at which it loses one. It is given only at sites where every carrier is on or beside the defect, so its mean needn't be the difference of the mean levels. A carrier counts as spread if under about half of it lies in a sphere of 15 atoms' volume. So small a cell can't hold a shallow, hydrogen-like state. A state with no unpaired electron is spin-restricted. Each method has its own state of each charge, which is the lowest that it found, except that one with a spread carrier has to be 0.7 eV lower to count, and one with a carrier trapped elsewhere 0.5 eV. Charges that weren't tried can be lower, as the film itself can trap further carriers. A bond is any contact within 0.45 Å of the covalent radii's sum that no third atom bridges at over 80°. Formation energies have the Fermi level at the method's own valence edge, and exchange atoms with Cl₂ molecules. They leave out what the glass itself gained, where undoing the defect shows a gain. An atom's spin or share is that in its Voronoi cell.", "charges_tried": ["+1", "0", "−1"], "site": "3 of 6", "place_angstrom": [5.13, 0.72, 2.69], "the_host_cells_atoms_by_number_of_bonds_in_r2scan": {"Ga": {"4": 9, "5": 6}, "In": {"5": 5, "6": 10}, "O": {"3": 24, "4": 36}, "Zn": {"4": 10, "5": 5}}, "structure_before_relaxing_made_from_the_r2scan_host": {"lattice_angstrom": [[11.193, -0.262, -0.136], [-0.263, 10.803, -0.078], [-0.131, -0.079, 10.673]], "positions_angstrom": {"Ga1": [0.13, 7.38, 0.63], "Ga2": [2.57, 9.74, 6.59], "Ga3": [3.86, 1.04, 4.49], "Ga4": [5.54, 6.13, 0.78], "Ga5": [6.96, 1.76, 7.5], "Ga6": [9.32, 9.32, 11.38], "Ga7": [7.17, 3.53, 2.09], "Ga8": [4.3, 9.15, 3.38], "Ga9": [9.48, 0.46, 6.67], "Ga10": [1.56, 3.1, 3.45], "Ga11": [9.74, 8.74, 3.86], "Ga12": [3.21, 8.13, 0.65], "Ga13": [6.94, 7.1, 3.56], "Ga14": [5.36, 2.3, 10.32], "Ga15": [8.97, 8.47, 6.85], "In16": [2.09, 1.77, 6.79], "In17": [7.76, 2.2, 4.61], "In18": [4.68, 3.79, 7.03], "In19": [1.55, 6.71, 3.29], "In20": [4.29, 6.9, 5.77], "In21": [10.52, 3.91, 1.05], "In22": [4.56, 4.21, 3.6], "In23": [0.8, 10.43, 9.0], "In24": [10.08, 5.67, 8.34], "In25": [3.47, 1.12, 1.37], "In26": [7.38, 5.16, 6.05], "In27": [1.71, 4.87, 6.41], "In28": [4.36, 10.01, 8.98], "In29": [6.05, 9.75, 5.97], "In30": [10.47, 2.58, 8.89], "O31": [6.67, 5.79, 10.16], "O32": [5.87, 8.57, 9.52], "O33": [6.16, 5.68, 4.44], "O34": [0.9, 1.2, 2.87], "O35": [2.98, 0.22, 8.07], "O36": [9.38, 7.53, 10.98], "O37": [10.04, 7.03, 6.79], "O38": [8.85, 4.21, 4.88], "O39": [2.71, 8.86, 9.72], "O40": [5.22, -0.16, 4.45], "O41": [5.42, 5.82, 7.2], "O42": [2.51, 4.77, 2.8], "O43": [8.6, 4.72, 1.95], "O44": [3.66, 4.84, 5.39], "O45": [9.15, 9.92, 8.02], "O46": [8.77, 7.16, 3.83], "O47": [5.62, 4.69, 1.85], "O48": [3.22, 7.77, 4.12], "O49": [0.42, 6.83, 9.6], "O50": [-0.2, 3.56, 3.12], "O51": [3.35, 2.34, 3.22], "O52": [8.77, 1.85, 7.92], "O53": [-0.13, 6.12, 1.99], "O54": [9.45, 4.27, 9.84], "O55": [0.45, 5.91, 4.91], "O56": [8.03, 5.49, 7.95], "O57": [7.86, 10.2, 0.2], "O58": [9.86, 1.55, 5.19], "O59": [4.2, 8.91, 6.79], "O60": [9.37, 9.59, 5.44], "O61": [5.9, 2.95, 8.68], "O62": [3.92, 3.08, 0.32], "O63": [7.15, 2.77, 0.35], "O64": [11.04, 4.04, 7.35], "O65": [5.83, 8.32, 4.36], "O66": [7.58, 0.6, 5.98], "O67": [0.3, 1.29, 7.91], "O68": [6.65, 3.17, 6.26], "O69": [9.58, 9.92, 2.47], "O70": [3.78, 6.37, 0.36], "O71": [10.19, 1.86, 0.18], "O72": [6.25, 0.13, 8.1], "O73": [2.97, 10.47, 2.74], "O74": [1.63, 8.0, 1.54], "O75": [8.46, 1.89, 2.61], "O76": [1.28, 3.08, 5.32], "O77": [-0.26, 9.97, 10.75], "O78": [1.03, 9.05, 7.35], "O79": [1.89, 1.07, 10.51], "O80": [2.33, 6.77, 6.89], "O81": [4.07, 2.02, 6.03], "O82": [2.71, 3.54, 7.93], "O83": [0.37, 8.59, 4.12], "O84": [4.63, 8.82, 1.57], "O85": [7.16, 8.22, 7.02], "O86": [6.14, 2.79, 3.45], "O87": [6.78, 7.31, 1.72], "O88": [5.08, 0.62, 0.07], "O89": [1.14, 3.99, 0.0], "O90": [2.34, 0.1, 5.33], "Zn91": [9.83, 5.36, 3.58], "Zn92": [2.28, 2.82, 9.67], "Zn93": [7.39, 9.79, 8.87], "Zn94": [10.49, 3.36, 5.53], "Zn95": [0.44, 1.03, 1.0], "Zn96": [2.74, 4.76, 0.84], "Zn97": [8.29, 6.26, 0.84], "Zn98": [6.44, 6.92, 8.48], "Zn99": [6.34, 9.05, 0.74], "Zn100": [7.48, 4.16, 9.4], "Zn101": [1.2, 10.24, 3.52], "Zn102": [8.39, 1.27, 0.77], "Zn103": [10.22, 1.29, 3.25], "Zn104": [0.48, 7.66, 5.94], "Zn105": [1.86, 7.53, 8.55], "Cl106": [5.13, 0.72, 2.69]}}, "gap_in_hse06_ev": 2.7, "gap_in_r2scan_ev": 1.5, "levels": [{"charges": "+1/0", "above_valence_edge_in_hse06_ev": 1.56, "below_conduction_edge_in_hse06_ev": 1.14, "above_valence_edge_in_r2scan_ev": 0.52}, {"charges": "0/−1", "above_valence_edge_in_hse06_ev": 1.03, "below_conduction_edge_in_hse06_ev": 1.67, "above_valence_edge_in_r2scan_ev": 0.26}, {"charges": "+1/−1", "above_valence_edge_in_hse06_ev": 1.3, "below_conduction_edge_in_hse06_ev": 1.4, "above_valence_edge_in_r2scan_ev": 0.39}], "vertical_levels": [{"from_charge": "0", "to_charge": "−1", "above_valence_edge_in_hse06_ev": 2.5, "below_conduction_edge_in_hse06_ev": 0.2}], "u_by_charge_in_hse06_ev": {"0": -0.53}, "states_in_hse06": [{"charge": "+1", "unpaired_electrons": 0, "carriers": "on or beside the defect", "lowest_of_the_charges_tried_at_fermi_levels": "below 1.30 eV", "formation_energy_in_hse06_ev": -0.85, "formation_energy_in_r2scan_ev": -0.28, "correction_included_in_hse06_ev": 0.33, "bonds_of_the_added_Cl": "O at 1.71 Å", "new_bonds_between_anions": ["O75–Cl106 at 1.71 Å"], "other_minima": [{"uncorrected_energy_over_this_in_hse06_ev": 1.24, "unpaired_electrons": 2, "carriers": "some trapped elsewhere in the film"}], "unpaired_electrons_tried_in_either_method": [0, 2], "starts": {"HSE06": 2, "r²SCAN": 25}, "largest_force_ev_per_angstrom": 0.034, "relaxed_positions_of_atoms_that_moved_over_0.15_angstrom": {"Ga2": [2.81, 9.83, 6.45], "Ga3": [3.69, 1.01, 4.51], "Ga4": [5.5, 6.3, 0.78], "Ga7": [6.98, 3.83, 1.98], "Ga9": [9.27, 0.41, 6.52], "Ga13": [6.94, 7.28, 3.55], "In17": [7.76, 2.39, 4.67], "In20": [4.21, 6.82, 5.93], "In23": [1.02, 10.42, 8.96], "In26": [7.31, 5.29, 6.09], "O33": [6.08, 6.02, 4.57], "O34": [1.01, 1.23, 2.77], "O35": [3.17, 0.25, 7.99], "O40": [4.55, -0.53, 5.11], "O45": [9.03, 9.92, 7.87], "O47": [5.47, 4.9, 1.95], "O48": [3.32, 7.63, 4.14], "O50": [-0.34, 3.42, 3.07], "O59": [4.26, 8.7, 7.02], "O65": [6.06, 8.81, 4.04], "O66": [7.42, 0.66, 5.9], "O67": [0.48, 1.38, 8.09], "O69": [9.91, 9.9, 2.41], "O73": [3.11, 10.53, 2.83], "O75": [8.31, 1.26, 2.67], "O77": [-0.23, 10.05, 10.58], "O78": [1.25, 9.1, 7.28], "O85": [7.15, 8.05, 6.83], "O86": [6.25, 2.97, 3.42], "O90": [2.11, 0.21, 5.34], "Zn99": [6.34, 9.19, 0.82], "Zn102": [8.4, 1.34, 0.62], "Zn103": [10.32, 1.14, 3.28], "Cl106": [7.38, -0.11, 3.08]}}, {"charge": "0", "unpaired_electrons": 1, "carriers": "on or beside the defect", "formation_energy_in_hse06_ev": 0.71, "formation_energy_in_r2scan_ev": 0.24, "bonds_of_the_added_Cl": "Zn at 2.41 Å", "atoms_with_most_spin": [{"atom": "O75", "spin": 0.71, "from_the_added_atom_angstrom": 2.5, "bonds": "Zn at 2.00, Zn at 2.00, In at 2.20 Å"}, {"atom": "Cl106", "spin": 0.23}], "unpaired_electrons_tried_in_either_method": [1], "starts": {"HSE06": 1, "r²SCAN": 18}, "largest_force_ev_per_angstrom": 0.029, "relaxed_positions_of_atoms_that_moved_over_0.15_angstrom": {"Ga2": [2.81, 9.83, 6.46], "Ga3": [3.7, 1.01, 4.5], "Ga4": [5.51, 6.39, 0.78], "Ga7": [7.0, 3.84, 1.98], "Ga9": [9.26, 0.38, 6.52], "In20": [4.22, 6.84, 5.92], "In23": [1.03, 10.43, 8.99], "O32": [5.92, 8.59, 9.66], "O33": [6.12, 5.84, 4.53], "O35": [3.17, 0.25, 8.0], "O40": [4.55, -0.52, 5.13], "O47": [5.48, 4.94, 1.9], "O57": [8.0, 10.27, 0.12], "O59": [4.24, 8.71, 7.05], "O60": [9.24, 9.54, 5.36], "O65": [5.91, 8.53, 4.29], "O66": [7.42, 0.62, 5.86], "O67": [0.52, 1.4, 8.14], "O69": [9.75, 9.91, 2.44], "O73": [3.1, 10.52, 2.83], "O78": [1.24, 9.11, 7.28], "O79": [2.04, 1.04, 10.56], "O84": [4.56, 8.64, 1.65], "O86": [6.22, 3.03, 3.42], "O90": [2.11, 0.21, 5.35], "Zn99": [6.33, 9.29, 0.9], "Zn103": [10.32, 1.1, 3.3], "Cl106": [6.69, 0.17, 2.7]}}, {"charge": "−1", "unpaired_electrons": 0, "lowest_of_the_charges_tried_at_fermi_levels": "above 1.30 eV", "formation_energy_in_hse06_ev": 1.74, "formation_energy_in_r2scan_ev": 0.5, "correction_included_in_hse06_ev": -0.06, "bonds_of_the_added_Cl": "Zn at 2.33, Ga at 2.66 Å", "unpaired_electrons_tried_in_either_method": [0], "starts": {"HSE06": 1, "r²SCAN": 12}, "largest_force_ev_per_angstrom": 0.013, "relaxed_positions_of_atoms_that_moved_over_0.15_angstrom": {"Ga2": [2.81, 9.83, 6.46], "Ga3": [3.7, 1.01, 4.5], "Ga9": [9.26, 0.38, 6.51], "In23": [1.02, 10.42, 9.0], "In29": [6.01, 9.65, 6.11], "O32": [5.89, 8.59, 9.68], "O35": [3.15, 0.25, 8.01], "O40": [4.54, -0.52, 5.14], "O59": [4.23, 8.72, 7.09], "O60": [9.2, 9.53, 5.37], "O66": [7.42, 0.59, 5.88], "O67": [0.54, 1.41, 8.17], "O73": [3.06, 10.53, 2.85], "O75": [8.54, 2.06, 2.59], "O78": [1.23, 9.11, 7.28], "O79": [2.03, 1.02, 10.58], "O84": [4.51, 8.56, 1.68], "O90": [2.11, 0.22, 5.36], "Zn99": [6.29, 9.23, 0.92], "Cl106": [6.52, -0.13, 2.82]}}]}